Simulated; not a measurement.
{"series": "addition to dangling bonds, as the cover of the other sites changes (reaction: GeH₂(g) → GeH₂*; crystal: Si; face: (001)-2×1 with rebonded SB steps; at two neighbouring rebonded atoms at a step's foot (bare Si and bare Si))", "what_changes": "the cover of the other sites", "about": "These values are gathered from the members' own records, and the series may have further members that aren't given here. A pair of members is compared in the methods that have both. The methods disagree on it if two put it in opposite orders, each by more than any stated margin, and it's otherwise too close to tell if one is within that margin. Signs are counted likewise. A percentage is null where the mean size is within the margin. Agreement between methods doesn't show that they're right.", "quantities": [{"quantity": "the reaction energy, in eV", "methods_and_checks": ["Plane-wave PAW DFT on slabs in the DFT code, with no zero-point terms. A learned potential proposed the structures, r²SCAN+rVV10 converged them, and any other method is a single point on those. This sort of step missed our check against measurements. Against the measured activation energy of acetylene's sticking on Si(001), with zero-point terms added and the lowest of our mechanisms, r²SCAN+rVV10 was 0.50 eV too low (311% of its size). On the same structures the error was 0.48 eV (302%) in HSE06-D3(BJ), 0.41 eV (255%) in rev-vdW-DF2, 0.01 eV (6%) in RPBE. An apparent activation energy of sticking is only a rough measure of the saddle's energy from the gas. RPBE has no dispersion term, so can put a state that dispersion binds, as it does a large adsorbed molecule, far too high. The methods' agreement is therefore also counted without it."], "members": [{"member": "H", "note": "Its own record lists a doubt.", "r²SCAN+rVV10": -3.5, "HSE06-D3(BJ)": -3.54, "rev-vdW-DF2": -3.31, "RPBE": -2.91}, {"member": "none", "note": "Its own record lists a doubt.", "r²SCAN+rVV10": -3.47, "HSE06-D3(BJ)": -3.43, "rev-vdW-DF2": -3.0, "RPBE": -2.62}], "agreement": {"margin": 0.03, "all methods but RPBE": {"on_each_member's_sign": {"agree": 2, "disagree": 0}, "on_each_pair's_order": {"agree": 0, "disagree": 0, "too_close_to_tell": 1}}, "all methods": {"on_each_member's_sign": {"agree": 2, "disagree": 0}, "on_each_pair's_order": {"agree": 0, "disagree": 0, "too_close_to_tell": 1}}, "HSE06-D3(BJ) against r²SCAN+rVV10": {"on_each_member's_sign": {"agree": 2, "disagree": 0}, "on_each_pair's_order": {"agree": 0, "disagree": 0, "too_close_to_tell": 1}, "mean_difference": 0.0, "mean_absolute_difference_as_percent_of_the_mean_size": 1.1, "mean_absolute_difference_in_changes_between_members_as_percent_of_their_mean_size": null}, "rev-vdW-DF2 against r²SCAN+rVV10": {"on_each_member's_sign": {"agree": 2, "disagree": 0}, "on_each_pair's_order": {"agree": 0, "disagree": 0, "too_close_to_tell": 1}, "mean_difference": 0.33, "mean_absolute_difference_as_percent_of_the_mean_size": 9.5, "mean_absolute_difference_in_changes_between_members_as_percent_of_their_mean_size": null}, "RPBE against r²SCAN+rVV10": {"on_each_member's_sign": {"agree": 2, "disagree": 0}, "on_each_pair's_order": {"agree": 0, "disagree": 0, "too_close_to_tell": 1}, "mean_difference": 0.72, "mean_absolute_difference_as_percent_of_the_mean_size": 20.7, "mean_absolute_difference_in_changes_between_members_as_percent_of_their_mean_size": null}}}]}